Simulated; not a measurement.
{"formula": "C12H6O2S2", "space_group": "P2_1/c", "property": "electric field gradients and quadrupole couplings", "method": {"name": "r²SCAN+rVV10", "program": "dft", "known_error": "In our tests on 74 crystals, 83 quadrupole couplings of various elements lay typically 10% from the measured ones, and within 25% four times in five, though small ones can be far off."}, "notes": ["The gradients are for atoms at rest. Vzz is the tensor's principal value of largest size. A coupling is the size of eQVzz/h, for the isotope's tabulated quadrupole moment Q (Stone, IAEA, INDC(NDS)-0833, 2021). A site's number counts its element's sites in the structure's order.", "Our tests had no ²H. Where water or a CH₃, NH₃ or NH₄ group turns, a measured coupling is an average, and can be far smaller."], "caution": "Some of these results are doubtful; see the notes after them.", "values": {"sites": {"C1": {"Vzz_1e21_V_per_m2": -1.82, "asymmetry": 0.71}, "C2": {"Vzz_1e21_V_per_m2": 1.15, "asymmetry": 0.44}, "C3": {"Vzz_1e21_V_per_m2": -1.65, "asymmetry": 0.58}, "C4": {"Vzz_1e21_V_per_m2": 2.93, "asymmetry": 0.88}, "C5": {"Vzz_1e21_V_per_m2": 1.4, "asymmetry": 0.96}, "C6": {"Vzz_1e21_V_per_m2": 3.5, "asymmetry": 0.86}, "H1": {"Vzz_1e21_V_per_m2": 2.88, "asymmetry": 0.08, "isotope": "2H", "quadrupole_coupling_size_MHz": 0.199, "highest_NQR_line_MHz": 0.153}, "H2": {"Vzz_1e21_V_per_m2": 2.95, "asymmetry": 0.07, "isotope": "2H", "quadrupole_coupling_size_MHz": 0.204, "highest_NQR_line_MHz": 0.156}, "H3": {"Vzz_1e21_V_per_m2": 2.93, "asymmetry": 0.12, "isotope": "2H", "quadrupole_coupling_size_MHz": 0.203, "highest_NQR_line_MHz": 0.158}, "O": {"Vzz_1e21_V_per_m2": 14.3, "asymmetry": 0.33, "Vzz_axis": "at 37° to its shortest bond (to C)", "isotope": "17O", "quadrupole_coupling_size_MHz": 8.82, "highest_NQR_line_MHz": 2.59}, "S": {"Vzz_1e21_V_per_m2": 18.8, "asymmetry": 0.85, "isotope": "33S", "quadrupole_coupling_size_MHz": 31.5, "highest_NQR_line_MHz": 17.6}}}, "structure": {"cell": {"a": 12.887, "b": 3.797, "c": 10.56, "beta": 111.18}, "sites": [["C", "4e", 0.058, 0.0184, 0.0116], ["C", "4e", 0.1486, 0.5888, 0.6231], ["C", "4e", 0.2362, 0.1551, 0.9812], ["C", "4e", 0.2473, 0.5071, 0.6026], ["C", "4e", 0.3454, 0.2149, 0.9824], ["C", "4e", 0.4147, 0.0842, 0.1037], ["H", "4e", 0.1418, 0.7263, 0.7096], ["H", "4e", 0.3707, 0.1601, 0.4064], ["H", "4e", 0.5039, 0.0725, 0.1512], ["O", "4e", 0.3566, 0.5526, 0.6794], ["S", "4e", 0.0981, 0.2132, 0.8856]], "relaxed_in": "r²SCAN+rVV10", "starting_structure": "a measured one from the Crystallography Open Database"}, "ground_state": {"method": "r²SCAN+rVV10", "program": "dft", "energy_above_hull_meV_per_atom": 330, "magnetic_order": "none"}, "notes_on_the_results": {"notes": ["By Löwdin's projections, O's p orbital along the axis of Vzz holds 1.28 electrons, and the two across it 1.68 each on average. These counts move charge from anions to cations, so they compare only between sites with like neighbours, and to about 0.03 electron. In our tests such counts followed large changes of a gradient, but not always those of about 10%.", "Where the asymmetry is near 1, Vzz's sign and axis say little.", "The remaining notes are on the crystal's structure and ground state.", "In our tests on crystals of molecules, so narrow a gap in r²SCAN+rVV10 was typically 25 to 40% narrower than HSE06's, which may itself be too narrow."]}, "run_times": {"this_property": ["r²SCAN+rVV10 single point with electric field gradients (44 atoms, 80 k-points): 15 s on 16 vCPUs (AMD EPYC).", "r²SCAN+rVV10 single point (44 atoms, 80 k-points): 19 s on 16 vCPUs (AMD EPYC).", "Together these used 9.1 vCPU-minutes."]}}